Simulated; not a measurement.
{"series": "Se on Si's site in Si, at each charge, as a scatterer of heat", "what_changes": "the charge", "about": "These values are gathered from the members' own records, and the series may have further members that aren't given here. A pair of members is compared in the methods that have both. The methods disagree on it if two put it in opposite orders, each by more than any stated margin, and it's otherwise too close to tell if one is within that margin. Signs are counted likewise. A percentage is null where the mean size is within the margin. Agreement between methods doesn't show that they're right.", "quantities": [{"quantity": "the thermal resistivity that 1e20 defects per cm³ add at 300 K, in m K/kW", "methods_and_checks": ["Each value is from VASP's force constants in that method, our T-matrix for one defect, and phono3py's Boltzmann equation, with our own sum over the three lowest branches. HSE06 and PBEsol take part of their force constants from r²SCAN, so the three aren't independent. Scattering by free carriers is left out, and for dopants that give them the measured added resistivity is typically four times r²SCAN's. For other impurities r²SCAN's is typically off by a factor of 1.6, either way. Both missed our pass mark of 1.5. Defects nearly always lower the conductivity, so the tally of signs says little here."], "members": [{"member": "a charge of +2", "r²SCAN": 5.8, "HSE06": 5.37, "PBEsol": 6.09}, {"member": "a charge of +1", "note": "It's rough in HSE06, for a reason that its own record gives.", "r²SCAN": 8.59, "HSE06": 8.06, "PBEsol": 8.45}, {"member": "a charge of 0", "note": "It's rough in every method, for a reason that its own record gives.", "r²SCAN": 9.79, "HSE06": 9.5, "PBEsol": 10.3}], "agreement": {"all methods": {"on_each_member's_sign": {"agree": 3, "disagree": 0}, "on_each_pair's_order": {"agree": 3, "disagree": 0}}, "HSE06 against r²SCAN": {"on_each_member's_sign": {"agree": 3, "disagree": 0}, "on_each_pair's_order": {"agree": 3, "disagree": 0}, "mean_difference": -0.417, "mean_absolute_difference_as_percent_of_the_mean_size": 5.2, "mean_absolute_difference_in_changes_between_members_as_percent_of_their_mean_size": 6.0}, "PBEsol against r²SCAN": {"on_each_member's_sign": {"agree": 3, "disagree": 0}, "on_each_pair's_order": {"agree": 3, "disagree": 0}, "mean_difference": 0.22, "mean_absolute_difference_as_percent_of_the_mean_size": 3.9, "mean_absolute_difference_in_changes_between_members_as_percent_of_their_mean_size": 16.3}}}, {"quantity": "the fall in the conductivity, as a mean over directions, at 300 K with 1e20 defects per cm³, in per cent", "methods_and_checks": ["Each value is from VASP's force constants in that method, our T-matrix for one defect, and phono3py's Boltzmann equation, with our own sum over the three lowest branches. HSE06 and PBEsol take part of their force constants from r²SCAN, so the three aren't independent. Scattering by free carriers is left out, and for dopants that give them the measured added resistivity is typically four times r²SCAN's. For other impurities r²SCAN's is typically off by a factor of 1.6, either way. Both missed our pass mark of 1.5. Defects nearly always lower the conductivity, so the tally of signs says little here."], "members": [{"member": "a charge of +2", "r²SCAN": 47.9, "HSE06": 47.3, "PBEsol": 43.7}, {"member": "a charge of +1", "note": "It's rough in HSE06, for a reason that its own record gives.", "r²SCAN": 57.7, "HSE06": 57.5, "PBEsol": 51.8}, {"member": "a charge of 0", "note": "It's rough in every method, for a reason that its own record gives.", "r²SCAN": 60.9, "HSE06": 61.4, "PBEsol": 56.6}], "agreement": {"margin": 1.0, "all methods": {"on_each_member's_sign": {"agree": 3, "disagree": 0}, "on_each_pair's_order": {"agree": 3, "disagree": 0}}, "HSE06 against r²SCAN": {"on_each_member's_sign": {"agree": 3, "disagree": 0}, "on_each_pair's_order": {"agree": 3, "disagree": 0}, "mean_difference": -0.1, "mean_absolute_difference_as_percent_of_the_mean_size": 0.8, "mean_absolute_difference_in_changes_between_members_as_percent_of_their_mean_size": 8.5}, "PBEsol against r²SCAN": {"on_each_member's_sign": {"agree": 3, "disagree": 0}, "on_each_pair's_order": {"agree": 3, "disagree": 0}, "mean_difference": -4.8, "mean_absolute_difference_as_percent_of_the_mean_size": 8.6, "mean_absolute_difference_in_changes_between_members_as_percent_of_their_mean_size": 13.1}}}, {"quantity": "the guest's mean stiffness against being moved alone, as a change in per cent from that of the atom that it replaces", "methods_and_checks": ["Each value is from VASP's force constants in that method, our T-matrix for one defect, and phono3py's Boltzmann equation, with our own sum over the three lowest branches. HSE06 and PBEsol take part of their force constants from r²SCAN, so the three aren't independent. Scattering by free carriers is left out, and for dopants that give them the measured added resistivity is typically four times r²SCAN's. For other impurities r²SCAN's is typically off by a factor of 1.6, either way. Both missed our pass mark of 1.5."], "members": [{"member": "a charge of +2", "r²SCAN": -43.0, "HSE06": -40.0, "PBEsol": -42.0}, {"member": "a charge of +1", "note": "It's rough in HSE06, for a reason that its own record gives.", "r²SCAN": -51.0, "HSE06": -49.0, "PBEsol": -48.0}, {"member": "a charge of 0", "note": "It's rough in every method, for a reason that its own record gives.", "r²SCAN": -54.0, "HSE06": -52.0, "PBEsol": -51.0}], "agreement": {"margin": 2.0, "all methods": {"on_each_member's_sign": {"agree": 3, "disagree": 0}, "on_each_pair's_order": {"agree": 3, "disagree": 0}}, "HSE06 against r²SCAN": {"on_each_member's_sign": {"agree": 3, "disagree": 0}, "on_each_pair's_order": {"agree": 3, "disagree": 0}, "mean_difference": 2.33, "mean_absolute_difference_as_percent_of_the_mean_size": 4.7, "mean_absolute_difference_in_changes_between_members_as_percent_of_their_mean_size": 9.1}, "PBEsol against r²SCAN": {"on_each_member's_sign": {"agree": 3, "disagree": 0}, "on_each_pair's_order": {"agree": 3, "disagree": 0}, "mean_difference": 2.33, "mean_absolute_difference_as_percent_of_the_mean_size": 4.7, "mean_absolute_difference_in_changes_between_members_as_percent_of_their_mean_size": 18.2}}}]}